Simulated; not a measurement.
{"formula": "SrCaCrNbO6", "space_group": "Pc", "property": "magnetic ground state among collinear orders", "method": {"name": "r²SCAN+U (U = 1 eV on Cr)", "program": "dft", "known_error": "On oxides and halides with a U in our tests, it told rightly whether a magnet has a net moment or is an antiferromagnet in 158 of 184, missed measured ordered moments by 0.3 μB on average, and gave an order to 10 of 11 that really have none. Its competing phases and elements may have used one too. Put on one zero, their energies agreed within 0.13 meV per atom in nine of ten, but about one magnetic run in fifty ended in another state."}, "notes": ["The moments are spins alone, and a site's is that within a sphere whose radius is about 0.4 of its atom's shortest bond.", "In our tests on oxides, the gap in r²SCAN with a U missed measured ones by 0.5 eV on average, and was about as often too wide as too narrow."], "caution": "Some of these results are doubtful; see the notes after them.", "values": {"magnetic_order": "antiferromagnetic", "kind_of_order_is_decided_in_this_method": true, "net_moment_μB_per_formula_unit": 0.0, "site_moments_μB": {"Cr": [2.38, -2.38]}, "list_of_orders": [{"order": "the ground state's order (spins opposed in 2/3 of the Cr–Cr pairs at 5.52 Å)", "energy_meV_per_magnetic_atom": -17.6}, {"order": "spins opposed in half of the Cr–Cr pairs at 5.52 Å", "energy_meV_per_magnetic_atom": -14.3}, {"order": "spins opposed in 1/3 of the Cr–Cr pairs at 5.52 Å", "energy_meV_per_magnetic_atom": -9.0}, {"order": "parallel spins", "energy_meV_per_magnetic_atom": 0}]}, "structure": {"cell": {"a": 5.507, "b": 5.541, "c": 9.541, "beta": 125.2}, "sites": [["Sr", "2a", 0, 0.2304, 0], ["Ca", "2a", 0.4867, 0.2882, 0.4982], ["Cr", "2a", 0.2462, 0.2488, 0.7494], ["Nb", "2a", 0.7468, 0.2478, 0.2501], ["O", "2a", 0.0707, 0.0372, 0.2872], ["O", "2a", 0.4427, 0.4747, 0.2212], ["O", "2a", 0.4969, 0.0365, 0.7115], ["O", "2a", 0.55, 0.2669, -0.0001], ["O", "2a", 0.9211, 0.2405, 0.4994], ["O", "2a", 1.0024, 0.4755, 0.7801]], "relaxed_in": "r²SCAN+U (U = 1 eV on Cr)", "starting_structure": "a calculated one from the Materials Project"}, "ground_state": {"method": "r²SCAN+U", "program": "dft", "energy_above_hull_meV_per_atom": 13}, "notes_on_the_results": {"notes": ["By their coarse meshes of k-points, the list's energies can be several meV off.", "Spins are opposed in 2/3 of the Cr–Cr pairs at 5.52 Å and in all at 7.80 Å. The spins form (110) layers 1.8 Å apart, two up and two down.", "This is the lowest state found from 13 collinear starts. The list's distances and energies, per Cr, are from rougher runs with fewer k-points, on the structure relaxed from parallel spins. With the full k-points, and relaxed only where that promised a gain, this state lies 17.4 meV per Cr below parallel spins. Relaxing this order promised next to no gain, so its structure is the one to which the parallel start relaxed. The list leaves out the state without moments, which lies at +2866."]}}